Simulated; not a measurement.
{"formula": "ThRu3B2", "space_group": "P6/mmm", "property": "Bader charges", "method": {"name": "r²SCAN, with Bader's analysis of the density", "program": "our DFT code", "known_error": "In our tests on over 100 crystals, our DFT code's and VASP's mean charges of an element differed by 0.01 e in the median, and by about 0.3 e at most, in perchlorates, where our DFT code's match a calculation with all the electrons."}, "notes": ["A Bader charge is not an oxidation state: in a salt it's usually smaller, and in an alloy it also counts how the atoms share the space.", "Our own script averages the atoms' charges, and gives any maximum of the density on a bond between two like atoms of a non-metal or metalloid to those atoms.", "Electrons between the atoms, as in an electride, count as an atom's unless the density has a maximum there.", "The values leave out spin–orbit coupling."], "values": {"mean_charges_e": {"Th": 1.65, "Ru": -0.33, "B": -0.34}, "mean_basin_volumes_Å3": {"Th": 19.2, "Ru": 15.2, "B": 8.1}}, "structure": {"cell": {"a": 5.515, "c": 3.075}, "sites": [["Th", "1a", 0, 0, 0], ["Ru", "3g", 0.5, 0, 0.5], ["B", "2c", "1/3", "2/3", 0]], "relaxed_in": "r²SCAN", "starting_structure": "a measured one from the Crystallography Open Database"}, "ground_state": {"method": "r²SCAN", "program": "our DFT code", "energy_above_hull_meV_per_atom": 18, "magnetic_order": "none"}, "run_times": {"this_property": ["Our DFT code, r²SCAN single point with Bader charges (6 atoms, 1,296 k-points): 17 s on 4 vCPUs (AMD EPYC)."]}}